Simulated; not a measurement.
{"series": "GaN with 4 Y on cation sites, in a cell of 48 formula units, as a film", "what_changes": "the strain", "about": "These values are gathered from the members' own records, and the series may have further members that aren't given here. A pair of members is compared in the methods that have both. The methods disagree on it if two put it in opposite orders, each by more than any stated margin, and it's otherwise too close to tell if one is within that margin. Signs are counted likewise. A percentage is null where the mean size is within the margin. Agreement between methods doesn't show that they're right.", "quantities": [{"quantity": "the wurtzite phase's gap, in eV", "methods_and_checks": ["DFT, from structures that the learned potential PET-MAD proposed. Each semilocal functional has its own relaxations, and any other method is a single point on those of r²SCAN+rVV10. A film is a bulk cell, strained from its own composition's stress-free wurtzite phase. The gap counts a defect's level. The nearest checks against measurements follow. The HSE06 gap, against AlScN, AlBN, AlYN and ZnMgO films: 12% off on 13 values (mark 10%); the changes are 39% off; 7 of 8 go the right way. This missed our marks."], "members": [{"member": "-3%", "r²SCAN+rVV10": 2.45, "r²SCAN": 2.45, "PBEsol": 1.98, "LDA": 2.19, "HSE06": 3.33}, {"member": "-2%", "r²SCAN+rVV10": 2.45, "r²SCAN": 2.45, "PBEsol": 1.98, "LDA": 2.2, "HSE06": 3.33}, {"member": "-1%", "r²SCAN+rVV10": 2.43, "r²SCAN": 2.43, "PBEsol": 1.97, "LDA": 2.18, "HSE06": 3.3}, {"member": "0%", "r²SCAN+rVV10": 2.35, "r²SCAN": 2.34, "PBEsol": 1.9, "LDA": 2.13, "HSE06": 3.21}, {"member": "1%", "r²SCAN+rVV10": 2.2, "r²SCAN": 2.2, "PBEsol": 1.76, "LDA": 1.98, "HSE06": 3.06}, {"member": "2%", "r²SCAN+rVV10": 2.06, "r²SCAN": 2.05, "PBEsol": 1.62, "LDA": 1.84, "HSE06": 2.91}, {"member": "3%", "r²SCAN+rVV10": 1.91, "r²SCAN": 1.91, "PBEsol": 1.48, "LDA": 1.7, "HSE06": 2.76}], "agreement": {"margin": 0.03, "all methods": {"on_each_member's_sign": {"agree": 7, "disagree": 0}, "on_each_pair's_order": {"agree": 18, "disagree": 0, "too_close_to_tell": 3}}, "r²SCAN against r²SCAN+rVV10": {"on_each_member's_sign": {"agree": 7, "disagree": 0}, "on_each_pair's_order": {"agree": 18, "disagree": 0, "too_close_to_tell": 3}, "mean_difference": -0.00286, "mean_absolute_difference_as_percent_of_the_mean_size": 0.1, "mean_absolute_difference_in_changes_between_members_as_percent_of_their_mean_size": 1.9}, "PBEsol against r²SCAN+rVV10": {"on_each_member's_sign": {"agree": 7, "disagree": 0}, "on_each_pair's_order": {"agree": 18, "disagree": 0, "too_close_to_tell": 3}, "mean_difference": -0.451, "mean_absolute_difference_as_percent_of_the_mean_size": 19.9, "mean_absolute_difference_in_changes_between_members_as_percent_of_their_mean_size": 7.6}, "LDA against r²SCAN+rVV10": {"on_each_member's_sign": {"agree": 7, "disagree": 0}, "on_each_pair's_order": {"agree": 18, "disagree": 0, "too_close_to_tell": 3}, "mean_difference": -0.233, "mean_absolute_difference_as_percent_of_the_mean_size": 10.3, "mean_absolute_difference_in_changes_between_members_as_percent_of_their_mean_size": 9.1}, "HSE06 against r²SCAN+rVV10": {"on_each_member's_sign": {"agree": 7, "disagree": 0}, "on_each_pair's_order": {"agree": 18, "disagree": 0, "too_close_to_tell": 3}, "mean_difference": 0.864, "mean_absolute_difference_as_percent_of_the_mean_size": 38.2, "mean_absolute_difference_in_changes_between_members_as_percent_of_their_mean_size": 6.1}}}, {"quantity": "the barrier to uniform reversal by the layered hexagonal structure, in meV per formula unit", "methods_and_checks": ["DFT, from structures that the learned potential PET-MAD proposed. Each semilocal functional has its own relaxations, and any other method is a single point on those of r²SCAN+rVV10. A film is a bulk cell, strained from its own composition's stress-free wurtzite phase. A barrier is its top over the starting state, so it leaves out the larger climb from any lower structure on the way. Barriers have no measured values. The nearest checks against measurements follow, for r²SCAN+rVV10. The steepest slope of a uniform reversal's energy against its polarisation, in stress-free cells, against alloy films' coercive fields: 4.0 times as large on 9 values (mark 50%). This missed our marks. In clamped AlScN it's 6 times. Films switch by nuclei and moving walls. That slope's relative changes, against those of coercive fields: the changes are 39% off; 12 of 14 go the right way. This met our marks."], "members": [{"member": "-3%", "r²SCAN+rVV10": 620.4, "r²SCAN": 584.9, "PBEsol": 584.0, "LDA": 619.5, "HSE06": 599.3}, {"member": "-2%", "r²SCAN+rVV10": 594.6, "r²SCAN": 572.6, "PBEsol": 560.9, "LDA": 593.8, "HSE06": 579.3}, {"member": "-1%", "r²SCAN+rVV10": 555.1, "r²SCAN": 540.3, "PBEsol": 525.6, "LDA": 554.6, "HSE06": 548.2}, {"member": "0%", "r²SCAN+rVV10": 507.9, "r²SCAN": 499.2, "PBEsol": 481.0, "LDA": 505.9, "HSE06": 505.6}, {"member": "1%", "r²SCAN+rVV10": 461.3, "r²SCAN": 457.5, "PBEsol": 436.3, "LDA": 457.4, "HSE06": 463.0}, {"member": "2%", "r²SCAN+rVV10": 416.5, "r²SCAN": 416.7, "PBEsol": 393.3, "LDA": 411.0, "HSE06": 421.5}, {"member": "3%", "r²SCAN+rVV10": 373.6, "r²SCAN": 376.9, "PBEsol": 352.0, "LDA": 366.9, "HSE06": 381.6}], "agreement": {"margin": 2.0, "all methods": {"on_each_member's_sign": {"agree": 7, "disagree": 0}, "on_each_pair's_order": {"agree": 21, "disagree": 0}}, "r²SCAN against r²SCAN+rVV10": {"on_each_member's_sign": {"agree": 7, "disagree": 0}, "on_each_pair's_order": {"agree": 21, "disagree": 0}, "mean_difference": -11.6, "mean_absolute_difference_as_percent_of_the_mean_size": 2.5, "mean_absolute_difference_in_changes_between_members_as_percent_of_their_mean_size": 14.4}, "PBEsol against r²SCAN+rVV10": {"on_each_member's_sign": {"agree": 7, "disagree": 0}, "on_each_pair's_order": {"agree": 21, "disagree": 0}, "mean_difference": -28.0, "mean_absolute_difference_as_percent_of_the_mean_size": 5.6, "mean_absolute_difference_in_changes_between_members_as_percent_of_their_mean_size": 5.9}, "LDA against r²SCAN+rVV10": {"on_each_member's_sign": {"agree": 7, "disagree": 0}, "on_each_pair's_order": {"agree": 21, "disagree": 0}, "mean_difference": -2.9, "mean_absolute_difference_as_percent_of_the_mean_size": 0.6, "mean_absolute_difference_in_changes_between_members_as_percent_of_their_mean_size": 2.6}, "HSE06 against r²SCAN+rVV10": {"on_each_member's_sign": {"agree": 7, "disagree": 0}, "on_each_pair's_order": {"agree": 21, "disagree": 0}, "mean_difference": -4.41, "mean_absolute_difference_as_percent_of_the_mean_size": 1.7, "mean_absolute_difference_in_changes_between_members_as_percent_of_their_mean_size": 11.5}}}, {"quantity": "the barrier on the lowest free path found, in meV per formula unit", "methods_and_checks": ["DFT, from structures that the learned potential PET-MAD proposed. Each semilocal functional has its own relaxations, and any other method is a single point on those of r²SCAN+rVV10. A film is a bulk cell, strained from its own composition's stress-free wurtzite phase. A barrier is its top over the starting state, so it leaves out the larger climb from any lower structure on the way. On a free path the rows of atoms needn't reverse in step, so its barrier depends on the cell's size. The main method is r²SCAN+rVV10. The other methods have only the saddle that is highest in the main one. Barriers have no measured values. The nearest checks against measurements follow, for r²SCAN+rVV10. The steepest slope of a uniform reversal's energy against its polarisation, in stress-free cells, against alloy films' coercive fields: 4.0 times as large on 9 values (mark 50%). This missed our marks. In clamped AlScN it's 6 times. Films switch by nuclei and moving walls. That slope's relative changes, against those of coercive fields: the changes are 39% off; 12 of 14 go the right way. This met our marks."], "members": [{"member": "-3%", "r²SCAN+rVV10": 108.9, "r²SCAN": 102.3, "PBEsol": 102.5, "LDA": 110.0, "HSE06": 99.6}, {"member": "-2%", "r²SCAN+rVV10": 107.7, "r²SCAN": 100.4, "PBEsol": 101.1, "LDA": 109.1, "HSE06": 97.1}, {"member": "-1%", "r²SCAN+rVV10": 104.4, "r²SCAN": 98.0, "PBEsol": 98.3, "LDA": 105.2, "HSE06": 95.7}, {"member": "0%", "r²SCAN+rVV10": 101.9, "r²SCAN": 95.6, "PBEsol": 95.8, "LDA": 102.9, "HSE06": 93.1}, {"member": "1%", "r²SCAN+rVV10": 96.0, "r²SCAN": 90.6, "PBEsol": 90.4, "LDA": 96.5, "HSE06": 88.9}, {"member": "2%", "r²SCAN+rVV10": 91.5, "r²SCAN": 86.9, "PBEsol": 86.2, "LDA": 91.8, "HSE06": 85.5}, {"member": "3%", "r²SCAN+rVV10": 87.0, "r²SCAN": 82.8, "PBEsol": 81.8, "LDA": 86.9, "HSE06": 81.6}], "agreement": {"margin": 2.0, "all methods": {"on_each_member's_sign": {"agree": 7, "disagree": 0}, "on_each_pair's_order": {"agree": 19, "disagree": 0, "too_close_to_tell": 2}}, "r²SCAN against r²SCAN+rVV10": {"on_each_member's_sign": {"agree": 7, "disagree": 0}, "on_each_pair's_order": {"agree": 20, "disagree": 0, "too_close_to_tell": 1}, "mean_difference": -5.83, "mean_absolute_difference_as_percent_of_the_mean_size": 5.9, "mean_absolute_difference_in_changes_between_members_as_percent_of_their_mean_size": 13.4}, "PBEsol against r²SCAN+rVV10": {"on_each_member's_sign": {"agree": 7, "disagree": 0}, "on_each_pair's_order": {"agree": 20, "disagree": 0, "too_close_to_tell": 1}, "mean_difference": -5.9, "mean_absolute_difference_as_percent_of_the_mean_size": 5.9, "mean_absolute_difference_in_changes_between_members_as_percent_of_their_mean_size": 6.5}, "LDA against r²SCAN+rVV10": {"on_each_member's_sign": {"agree": 7, "disagree": 0}, "on_each_pair's_order": {"agree": 20, "disagree": 0, "too_close_to_tell": 1}, "mean_difference": 0.714, "mean_absolute_difference_as_percent_of_the_mean_size": 0.7, "mean_absolute_difference_in_changes_between_members_as_percent_of_their_mean_size": 6.2}, "HSE06 against r²SCAN+rVV10": {"on_each_member's_sign": {"agree": 7, "disagree": 0}, "on_each_pair's_order": {"agree": 19, "disagree": 0, "too_close_to_tell": 2}, "mean_difference": -7.99, "mean_absolute_difference_as_percent_of_the_mean_size": 8.0, "mean_absolute_difference_in_changes_between_members_as_percent_of_their_mean_size": 22.4}}}, {"quantity": "the polarisation that reverses by the layered hexagonal structure, in μC/cm²", "methods_and_checks": ["DFT, from structures that the learned potential PET-MAD proposed. Each semilocal functional has its own relaxations, and any other method is a single point on those of r²SCAN+rVV10. A film is a bulk cell, strained from its own composition's stress-free wurtzite phase. The nearest checks against measurements follow, for r²SCAN+rVV10. The polarisation, against the remanent one of AlScN, AlBN, AlYN, AlGdN, GaScN and ZnMgO films: 7% off on 15 values (mark 10%); the changes are 37% off; 6 of 6 go the right way. This met our marks."], "members": [{"member": "-3%", "r²SCAN+rVV10": 141.0, "r²SCAN": 140.0, "PBEsol": 140.6, "LDA": 143.7}, {"member": "-2%", "r²SCAN+rVV10": 136.2, "r²SCAN": 135.4, "PBEsol": 135.9, "LDA": 138.8}, {"member": "-1%", "r²SCAN+rVV10": 131.6, "r²SCAN": 130.9, "PBEsol": 131.4, "LDA": 134.1}, {"member": "0%", "r²SCAN+rVV10": 127.2, "r²SCAN": 126.6, "PBEsol": 127.0, "LDA": 129.5}, {"member": "1%", "r²SCAN+rVV10": 123.0, "r²SCAN": 122.5, "PBEsol": 122.8, "LDA": 125.1}, {"member": "2%", "r²SCAN+rVV10": 119.0, "r²SCAN": 118.7, "PBEsol": 118.8, "LDA": 121.0}, {"member": "3%", "r²SCAN+rVV10": 115.2, "r²SCAN": 115.0, "PBEsol": 115.0, "LDA": 117.0}], "agreement": {"margin": 0.3, "all methods": {"on_each_member's_sign": {"agree": 7, "disagree": 0}, "on_each_pair's_order": {"agree": 21, "disagree": 0}}, "r²SCAN against r²SCAN+rVV10": {"on_each_member's_sign": {"agree": 7, "disagree": 0}, "on_each_pair's_order": {"agree": 21, "disagree": 0}, "mean_difference": -0.586, "mean_absolute_difference_as_percent_of_the_mean_size": 0.5, "mean_absolute_difference_in_changes_between_members_as_percent_of_their_mean_size": 3.0}, "PBEsol against r²SCAN+rVV10": {"on_each_member's_sign": {"agree": 7, "disagree": 0}, "on_each_pair's_order": {"agree": 21, "disagree": 0}, "mean_difference": -0.243, "mean_absolute_difference_as_percent_of_the_mean_size": 0.2, "mean_absolute_difference_in_changes_between_members_as_percent_of_their_mean_size": 0.7}, "LDA against r²SCAN+rVV10": {"on_each_member's_sign": {"agree": 7, "disagree": 0}, "on_each_pair's_order": {"agree": 21, "disagree": 0}, "mean_difference": 2.29, "mean_absolute_difference_as_percent_of_the_mean_size": 1.8, "mean_absolute_difference_in_changes_between_members_as_percent_of_their_mean_size": 3.6}}}]}